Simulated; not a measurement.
{"formula": "TlInS2", "space_group": "P6_3/mmc", "property": "Bader charges", "method": {"name": "r²SCAN, with Bader's analysis of the density", "program": "our DFT code", "known_error": "In our tests on over 100 crystals, our DFT code's and VASP's mean charges of an element differed by 0.01 e in the median, and by about 0.3 e at most, in perchlorates, where our DFT code's match a calculation with all the electrons."}, "notes": ["A Bader charge is not an oxidation state: in a salt it's usually smaller, and in an alloy it also counts how the atoms share the space.", "Our own script averages the atoms' charges, and gives any maximum of the density on a bond between two like atoms of a non-metal or metalloid to those atoms.", "The values leave out spin–orbit coupling.", "The remaining notes are on the crystal's structure and ground state.", "The measured crystal that matches it was made under high pressure, and may be only metastable at normal pressure.", "With spin–orbit coupling a gap in r²SCAN is usually too narrow, so it needn't be nearer the real one than the gap without."], "caution": "The crystal's structure or ground state is in some doubt; see the notes after the results.", "structure": {"cell": {"a": 3.862, "c": 14.964}, "sites": [["Tl", "2c", "1/3", "2/3", 0.25], ["In", "2a", 0, 0, 0], ["S", "4f", "1/3", "2/3", 0.5961]], "relaxed_in": "r²SCAN", "starting_structure": "a measured one from the Crystallography Open Database"}, "values": {"mean_charges_e": {"Tl": 0.61, "In": 1.43, "S": -1.02}, "mean_basin_volumes_Å3": {"Tl": 28.8, "In": 15.4, "S": 26.3}}, "ground_state": {"method": "r²SCAN", "program": "our DFT code", "energy_above_hull_meV_per_atom": 0, "magnetic_order": "none"}, "notes_on_the_results": {"notes": ["The remaining notes are on the crystal's structure and ground state.", "Without spin–orbit coupling, a narrow gap in r²SCAN of a compound of Sb, Te, Hg or Tl can be too wide as well as too narrow."]}, "run_times": {"this_property": ["Our DFT code, r²SCAN single point with Bader charges (8 atoms, 300 k-points): 11 s on 4 vCPUs (AMD EPYC)."]}}